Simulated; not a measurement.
{"material": "TiAl₃ on AlGaN₂(000-1)", "family": "contacts to nitride semiconductors", "design": {"semiconductor": "AlGaN2", "face": "(000-1)", "contact": "TiAl3"}, "name": "TiAl₃ on AlGaN₂(000-1)", "semiconductor": "AlGaN2", "semiconductor_face": "(000-1)", "contact": "TiAl3", "contact_structure": "D0₂₂", "contact_space_group": "I4/mmm", "spin": "none, so any magnetic order is left out", "terminating_element": null, "segregated_element": null, "method": "Periodic cells of alternating semiconductor and contact, each with two interfaces and its own orientation of the contact, which takes the strain. The learned potential PET-MAD chose each cell's endings and arrangement. Our DFT code then relaxed all but the semiconductor's middle in r²SCAN (PAW, 480 eV). A barrier joins r²SCAN's Fermi level to the bulk's HSE06 band edges through the electrostatic potential in that middle, with spin–orbit coupling in the valence edge. It is the named face's, and the interface energy is the mean of that face's and the opposite one's. The interface energy is against the bulk semiconductor and the strained contact, whose strain energy is the learned potential's, at the chemical potentials given, which are in the middle of any range that is left free, and against the pure element for any added atoms. That with no reservoir has each cell at the potentials that favour it least, of those that the two crystals allow with the difference between the two mixed elements held as given. A relaxation has settled once its forces are under 0.12 eV/Å and the next step promises under 0.03 eV, or once they are under 0.35 eV/Å and two steps have gained under 0.03 eV.", "check_against_measurements": {"summary": "This method failed its comparison with measurements on such contacts. Against published electron barriers of 13 contacts on GaN and AlN, it was 1.16 eV off (root mean square), though studies of n-type and p-type layers differ by more than that among themselves. Within one study, the difference between two contacts was 1.00 eV off, which is worse than the 0.42 eV of predicting none. AlGaN₂, BN, most compounds and interface energies are unchecked. That comparison came before the search was made to favour stoichiometric faces, and a rerun of most of its cases was still worse than predicting none. The calculated gaps of GaN and AlN are 3.15 and 5.61 eV, against a measured 3.43 (Liu et al., MRS Proceedings) and 6.02 (Physical Review B 82, 075208, 2010). So these values are this method's, and aren't known to be a real contact's.", "properties": {}}, "notes": ["with one cell, the barrier is that of the arrangement found, and another search could give a different one", "across this face the ordered alloy is a stack of pure planes, and each face is tried with only three of its four endings, so which parent compound's layer the contact meets, and a surplus of up to a plane, needn't be a preference", "on this polar face the barrier is rough, as the potential's slope in the semiconductor's middle is followed in a straight line to the face", "every interface is clean and at 0 K; the search lets the outer 3 to 4 Å of each crystal mix, which for a reactive metal can take up most or all of the contact, as that may be only 11 Å thick", "the search is short and can miss the lowest arrangement, and the barriers have no image lowering or band bending", "the k-mesh is shifted to leave out the zone's centre, so states at a band's very edge aren't sampled; a negative barrier means that the Fermi level lies in the band, and its size is rough", "VASP supplied the band edges' small steps from the k-mesh to the true extrema, and the spin–orbit shift", "the two mixed elements' chemical potentials differ as the energies of formation of AlN and GaN do, or as nearly as the contact allows", "in choosing the cells, any more or less N than a stoichiometric face has was priced at whichever end of the semiconductor's range of chemical potentials favours it least", "AlGaN₂ is an ordered crystal, which stands for the alloy with equal parts", "the search could add or remove outer atoms, so the element that meets the contact needn't be the one that usually ends this face"], "electron_barrier_eV": 1.39, "hole_barrier_eV": 2.79, "hse06_band_gap_eV": 4.18, "interface_energy_J_per_m2": 0.05, "interface_energy_with_no_reservoir_J_per_m2": 0.05, "values_are": "means over the cells", "cells_without_a_result": 0, "barrier_standard_error_eV": 0.27, "barrier_standard_error_is": "from the 0.27 eV by which such a contact's cells usually scatter", "chemical_potentials_against_the_elements_eV": {"Al": -0.58, "Ga": 0.0, "N": -1.98, "Ti": 0.0}, "cells": [{"contact_face": "(001)", "contact_strains_percent": [0.7, -3.1], "area_angstrom2": 42.8, "formula": "Al58Ga20N51Ti13", "electron_barrier_eV": 1.39, "hole_barrier_eV": 2.79, "interface_energy_J_per_m2": 0.05, "rough_electron_barrier_at_the_opposite_face_eV": 1.55, "k_mesh": [6, 4, 1], "largest_force_eV_per_angstrom": 0.065, "relaxation_settled": true, "thickest_mixed_layer_angstrom": 0.3, "contact_atoms": 46, "contact_atoms_over_3.6_angstrom_from_the_semiconductors": 26, "structure_from_the_learned_potential": {"lattice_angstrom": [[4.718, 2.724, 0.0], [-6.291, 5.448, 0.0], [-1.835, 2.609, 40.902]], "species": ["Al", "Al", "Al", "Al", "Al", "Al", "Ti", "Ti", "Ti", "Al", "Al", "N", "N", "N", "N", "N", "Al", "Al", "Al", "Al", "Al", "N", "N", "N", "N", "N", "Ga", "Ga", "Ga", "Ga", "Ga", "N", "N", "N", "N", "N", "Al", "Al", "Al", "Al", "Al", "N", "N", "N", "N", "N", "Ga", "Ga", "Ga", "Ga", "Ga", "N", "N", "N", "N", "N", "Al", "Al", "Al", "Al", "Al", "N", "N", "N", "N", "N", "Ga", "Ga", "Ga", "Ga", "Ga", "N", "N", "N", "N", "N", "Al", "Al", "Al", "Al", "Al", "N", "N", "N", "N", "N", "Ga", "Ga", "Ga", "Ga", "Ga", "N", "N", "N", "N", "N", "Al", "Al", "Al", "Al", "Al", "N", "N", "N", "N", "N", "Ti", "Al", "Al", "Al", "Al", "N", "Ti", "Ti", "Al", "Al", "Ti", "Al", "Al", "Al", "Al", "Al", "Al", "Al", "Ti", "Ti", "Ti", "Al", "Al", "Al", "Al", "Al", "Al", "Al", "Al", "Al", "Ti", "Ti", "Ti", "Al", "Al", "Al"], "cartesian_positions_angstrom": [[0.643, 3.147, -15.601], [-1.674, 1.71, -15.6], [-1.996, 7.583, -15.582], [-0.724, 5.377, -15.58], [-4.381, 6.25, -15.512], [-3.072, 3.976, -15.513], [1.574, 4.543, -13.196], [0.006, 1.807, -13.2], [-4.727, 4.531, -13.171], [-3.164, 7.239, -13.074], [-1.596, 4.527, -13.074], [-0.016, 5.429, -12.384], [4.697, 2.713, -12.384], [1.591, 2.73, -12.385], [-1.553, 2.728, -12.384], [-3.129, 5.451, -12.382], [-3.142, 5.446, -10.455], [-1.568, 2.72, -10.45], [1.575, 2.725, -10.45], [0.001, 5.444, -10.446], [-0.001, -0.002, -10.447], [-3.142, 3.628, -9.912], [1.573, 0.908, -9.912], [-1.57, 6.354, -9.906], [3.146, 3.629, -9.905], [0.001, 3.629, -9.905], [-3.144, 3.631, -7.924], [1.574, 0.907, -7.924], [-1.572, 6.355, -7.921], [0.001, 3.631, -7.921], [3.146, 3.631, -7.921], [-3.146, 5.447, -7.282], [-1.572, 2.723, -7.281], [0.001, 5.447, -7.281], [0.001, -0.001, -7.281], [1.573, 2.722, -7.281], [-3.144, 5.447, -5.376], [-1.572, 2.724, -5.376], [0.002, 5.448, -5.376], [0.002, -0.0, -5.376], [1.574, 2.723, -5.376], [-4.718, 6.355, -4.814], [-3.145, 3.631, -4.814], [-1.572, 6.355, -4.815], [3.146, 3.631, -4.814], [0.0, 3.631, -4.814], [-4.718, 6.356, -2.846], [-3.145, 3.632, -2.846], [-1.573, 6.356, -2.846], [3.145, 3.632, -2.846], [0.0, 3.632, -2.846], [-3.145, 5.448, -2.178], [-1.573, 2.724, -2.178], [0.0, 5.448, -2.178], [0.0, 0.0, -2.178], [1.573, 2.724, -2.178], [-3.145, 5.448, -0.286], [-1.573, 2.724, -0.286], [0.0, 5.448, -0.286], [0.0, 0.0, -0.286], [1.573, 2.724, -0.286], [-4.718, 6.356, 0.286], [-3.145, 3.632, 0.286], [-1.573, 6.356, 0.286], [3.145, 3.632, 0.286], [0.0, 3.632, 0.286], [-4.718, 6.356, 2.252], [-3.145, 3.632, 2.252], [-1.573, 6.356, 2.252], [3.145, 3.632, 2.252], [0.0, 3.632, 2.252], [-3.145, 5.448, 2.919], [-1.573, 2.724, 2.919], [0.0, 5.448, 2.919], [0.0, 0.0, 2.919], [1.573, 2.724, 2.919], [-3.146, 5.449, 4.801], [-1.571, 2.722, 4.805], [0.002, 5.447, 4.801], [0.0, 0.002, 4.805], [1.575, 2.726, 4.804], [-4.718, 6.358, 5.394], [-3.145, 3.632, 5.389], [-1.573, 6.354, 5.388], [3.145, 3.631, 5.402], [0.0, 3.631, 5.396], [-1.571, 6.351, 7.332], [-3.15, 3.636, 7.332], [1.574, 0.915, 7.342], [0.002, 3.63, 7.344], [3.141, 3.632, 7.357], [-1.567, 8.163, 8.019], [-3.145, 5.449, 8.024], [0.001, 5.449, 8.026], [-1.581, 2.734, 8.027], [1.568, 2.724, 8.051], [-6.259, 5.426, 9.881], [-3.149, 5.455, 9.892], [0.002, 5.442, 9.896], [-1.581, 2.757, 9.893], [1.569, 2.73, 9.934], [3.185, 3.647, 10.457], [1.574, 0.9, 10.504], [-1.572, 6.333, 10.518], [-0.018, 3.641, 10.508], [-3.169, 3.645, 10.527], [3.286, 3.634, 12.407], [1.54, 0.96, 12.421], [-1.471, 6.153, 12.44], [-0.031, 3.556, 12.428], [-3.282, 3.869, 12.443], [1.681, 2.822, 12.708], [-5.378, 4.845, 14.524], [-1.668, 3.866, 14.534], [0.64, 5.272, 14.659], [-3.007, 6.153, 14.657], [1.845, 2.928, 14.731], [-0.49, 1.569, 14.86], [1.386, 1.119, 16.813], [-1.175, 5.72, 16.745], [-2.311, 2.052, 16.819], [3.734, 2.479, 16.821], [-3.532, 4.351, 16.745], [0.056, 3.421, 16.814], [0.62, 5.245, 18.931], [-0.452, 1.593, 18.948], [-3.046, 6.143, 18.93], [1.905, 2.954, 18.961], [-5.409, 4.781, 18.938], [-1.74, 3.879, 18.936], [0.08, 3.417, 21.087], [3.754, 2.509, 21.086], [-3.569, 4.333, 21.084], [-2.275, 2.056, 21.087], [1.393, 1.143, 21.087], [-1.211, 5.697, 21.085], [-5.395, 4.794, 23.253], [-1.724, 3.886, 23.253], [1.884, 2.942, 23.239], [0.633, 5.236, 23.23], [-0.461, 1.589, 23.23], [-3.047, 6.159, 23.226]]}, "structure_relaxed_in_r2scan": {"lattice_angstrom": [[4.718, 2.724, 0.0], [-6.291, 5.448, 0.0], [-1.863, 2.617, 40.83]], "species": ["Al", "Al", "Al", "Al", "Al", "Al", "Ti", "Ti", "Ti", "Al", "Al", "N", "N", "N", "N", "N", "Al", "Al", "Al", "Al", "Al", "N", "N", "N", "N", "N", "Ga", "Ga", "Ga", "Ga", "Ga", "N", "N", "N", "N", "N", "Al", "Al", "Al", "Al", "Al", "N", "N", "N", "N", "N", "Ga", "Ga", "Ga", "Ga", "Ga", "N", "N", "N", "N", "N", "Al", "Al", "Al", "Al", "Al", "N", "N", "N", "N", "N", "Ga", "Ga", "Ga", "Ga", "Ga", "N", "N", "N", "N", "N", "Al", "Al", "Al", "Al", "Al", "N", "N", "N", "N", "N", "Ga", "Ga", "Ga", "Ga", "Ga", "N", "N", "N", "N", "N", "Al", "Al", "Al", "Al", "Al", "N", "N", "N", "N", "N", "Ti", "Al", "Al", "Al", "Al", "N", "Ti", "Ti", "Al", "Al", "Ti", "Al", "Al", "Al", "Al", "Al", "Al", "Al", "Ti", "Ti", "Ti", "Al", "Al", "Al", "Al", "Al", "Al", "Al", "Al", "Al", "Ti", "Ti", "Ti", "Al", "Al", "Al"], "cartesian_positions_angstrom": [[0.613, 3.133, -15.572], [-1.71, 1.698, -15.575], [-2.03, 7.576, -15.556], [-0.746, 5.365, -15.552], [-4.397, 6.253, -15.474], [-3.083, 3.975, -15.481], [1.545, 4.547, -13.224], [-0.011, 1.788, -13.229], [-4.727, 4.538, -13.18], [-3.171, 7.237, -13.096], [-1.601, 4.541, -13.092], [-0.022, 5.436, -12.366], [4.691, 2.708, -12.372], [1.578, 2.731, -12.395], [-1.562, 2.732, -12.394], [-3.134, 5.453, -12.365], [-3.147, 5.448, -10.475], [-1.572, 2.72, -10.484], [1.568, 2.728, -10.485], [0.002, 5.449, -10.467], [0.001, -0.0, -10.47], [-3.142, 3.63, -9.896], [1.571, 0.912, -9.899], [-1.573, 6.356, -9.891], [3.143, 3.631, -9.901], [-0.003, 3.631, -9.899], [-3.144, 3.632, -7.938], [1.572, 0.91, -7.94], [-1.574, 6.356, -7.935], [-0.001, 3.631, -7.94], [3.144, 3.632, -7.941], [-3.147, 5.448, -7.272], [-1.572, 2.723, -7.272], [0.0, 5.447, -7.273], [-0.001, 0.002, -7.274], [1.572, 2.725, -7.273], [-3.146, 5.448, -5.381], [-1.573, 2.724, -5.381], [-0.0, 5.447, -5.382], [-0.001, 0.001, -5.382], [1.573, 2.724, -5.381], [-4.719, 6.356, -4.805], [-3.146, 3.632, -4.805], [-1.572, 6.356, -4.805], [3.145, 3.632, -4.804], [0.0, 3.632, -4.805], [-4.718, 6.356, -2.846], [-3.145, 3.632, -2.846], [-1.573, 6.356, -2.846], [3.145, 3.632, -2.846], [0.0, 3.632, -2.846], [-3.145, 5.448, -2.178], [-1.573, 2.724, -2.178], [0.0, 5.448, -2.178], [0.0, 0.0, -2.178], [1.573, 2.724, -2.178], [-3.145, 5.448, -0.286], [-1.573, 2.724, -0.286], [0.0, 5.448, -0.286], [0.0, 0.0, -0.286], [1.573, 2.724, -0.286], [-4.718, 6.356, 0.286], [-3.145, 3.632, 0.286], [-1.573, 6.356, 0.286], [3.145, 3.632, 0.286], [0.0, 3.632, 0.286], [-4.718, 6.356, 2.252], [-3.145, 3.632, 2.252], [-1.573, 6.356, 2.252], [3.145, 3.632, 2.252], [0.0, 3.632, 2.252], [-3.145, 5.448, 2.919], [-1.573, 2.724, 2.919], [0.0, 5.448, 2.919], [0.0, 0.0, 2.919], [1.573, 2.724, 2.919], [-3.141, 5.447, 4.811], [-1.566, 2.722, 4.814], [0.006, 5.444, 4.811], [0.005, 0.001, 4.816], [1.579, 2.725, 4.814], [-4.711, 6.357, 5.386], [-3.14, 3.63, 5.383], [-1.565, 6.352, 5.38], [3.151, 3.633, 5.395], [0.006, 3.629, 5.391], [-1.556, 6.344, 7.337], [-3.134, 3.629, 7.342], [1.588, 0.914, 7.348], [0.011, 3.625, 7.356], [3.153, 3.634, 7.366], [-1.554, 8.158, 7.989], [-3.131, 5.445, 8.001], [0.018, 5.444, 8.009], [-1.568, 2.731, 8.027], [1.582, 2.724, 8.028], [-6.236, 5.421, 9.87], [-3.133, 5.45, 9.891], [0.021, 5.434, 9.902], [-1.565, 2.743, 9.93], [1.589, 2.732, 9.94], [3.213, 3.634, 10.43], [1.593, 0.902, 10.457], [-1.549, 6.323, 10.475], [0.005, 3.641, 10.503], [-3.162, 3.646, 10.521], [3.368, 3.464, 12.398], [1.531, 0.95, 12.389], [-1.489, 6.158, 12.4], [-0.084, 3.451, 12.426], [-3.274, 3.951, 12.43], [1.68, 2.821, 12.706], [-5.443, 4.857, 14.48], [-1.704, 3.867, 14.515], [0.588, 5.294, 14.611], [-3.056, 6.169, 14.612], [1.81, 2.962, 14.699], [-0.537, 1.577, 14.837], [1.32, 1.13, 16.799], [-1.229, 5.718, 16.736], [-2.347, 2.06, 16.807], [3.683, 2.499, 16.804], [-3.587, 4.354, 16.739], [0.007, 3.42, 16.802], [0.57, 5.245, 18.904], [-0.494, 1.599, 18.926], [-3.11, 6.145, 18.896], [1.864, 2.964, 18.944], [-5.465, 4.783, 18.916], [-1.789, 3.882, 18.921], [0.037, 3.422, 21.065], [3.704, 2.509, 21.056], [-3.628, 4.328, 21.052], [-2.32, 2.059, 21.054], [1.347, 1.147, 21.061], [-1.27, 5.693, 21.05], [-5.472, 4.782, 23.203], [-1.794, 3.877, 23.208], [1.855, 2.954, 23.204], [0.567, 5.235, 23.172], [-0.5, 1.599, 23.184], [-3.109, 6.146, 23.168]]}}], "run_times": ["structure search with the learned potential PET-MAD (142 atoms): 696 s on 16 vCPUs (AMD EPYC).", "r²SCAN relaxation in our DFT code (142 atoms): 315 s on 16 vCPUs (Intel Xeon).", "r²SCAN single point in our DFT code (142 atoms): 1,515 s on 16 vCPUs (Intel Xeon)."]}